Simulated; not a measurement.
{"formula": "C10H6N2O4Se2", "space_group": "P2_1/c", "property": "spin–orbit splittings at the band edges", "method": {"name": "r²SCAN with spin–orbit coupling", "program": "dft", "known_error": "In our tests on 11 semiconductors with no atom heavier than tellurium, r²SCAN's split-off energies were typically 5% under the measured ones (in Carrier and Wei, arXiv:cond-mat/0403409), while its gaps are usually too narrow, and its spin splittings have had only one test against measurement (Sakano et al., arXiv:1205.3005)."}, "notes": ["The bands, and so the gap, were made self-consistent with spin–orbit coupling, with no atom moved.", "The crystal has an inversion, which with time reversal keeps every level twofold, so no band's spins are split.", "Coordinates of k are in the reciprocal axes of the conventional cell."], "caution": "The crystal's structure or ground state is in some doubt; see the notes after the results.", "structure": {"cell": {"a": 8.842, "b": 5.138, "c": 14.656, "beta": 123.61}, "sites": [["C", "4e", 0.0361, 0.1825, 0.0915], ["C", "4e", 0.0943, 0.1557, 0.6901], ["C", "4e", 0.1635, 0.0005, 0.1197], ["C", "4e", 0.3069, 0.0304, 0.2389], ["C", "4e", 0.3492, 0.167, 0.8865], ["H", "4e", 0.2492, 0.1437, 0.9073], ["H", "4e", 0.4482, 0.1859, 0.4389], ["H", "4e", 0.4181, -0.0173, 0.8967], ["O", "4e", 0.0147, 0.5286, 0.1961], ["O", "4e", 0.4385, 0.6079, 0.7946], ["N", "4e", 0.2585, 0.2448, 0.2745], ["Se", "4e", 0.1866, 0.7366, 0.0393]], "relaxed_in": "r²SCAN+rVV10", "starting_structure": "a measured one from the Crystallography Open Database"}, "values": {"r²SCAN_gap_without_the_coupling_eV": 1.15, "r²SCAN_gap_with_the_coupling_eV": 1.15, "valence_top_at": "near k = (0.08, 0.42, −0.17)", "conduction_bottom_at": "near k = (0, 0.33, 0)", "valence_spin_splitting_meV": 0, "valence_spin_splitting_coefficient_α_eV_Å": 0, "conduction_spin_splitting_meV": 0, "conduction_spin_splitting_coefficient_α_eV_Å": 0}, "ground_state": {"method": "r²SCAN+rVV10", "program": "dft", "energy_above_hull_meV_per_atom": 301, "magnetic_order": "none"}, "notes_on_the_results": {"notes": ["Without the coupling, neither edge is a threefold level that lies clear of the other bands, so no split-off energy is given.", "The remaining notes are on the crystal's structure and ground state.", "Its volume ends 7% smaller than in the measured structure from which it began. The calculation leaves out thermal and zero-point expansion.", "In our tests on crystals of molecules, so narrow a gap in r²SCAN+rVV10 was typically 25 to 40% narrower than HSE06's, which may itself be too narrow."]}, "run_times": {"this_property": ["r²SCAN single point, 2 runs (48 atoms): 7 s (72 k-points) and 11 s (24 k-points) on 16 vCPUs.", "r²SCAN single point with band energies, 3 runs (48 atoms, 24 k-points): from 8 s (bands at 31 k-points) to 28 s (bands at 56 k-points) on 16 vCPUs, summing to 44 s.", "r²SCAN+SOC single point with band energies (48 atoms, 24 k-points, with a search for the band edges over many further k-points): 43 s on 16 vCPUs (Intel Xeon).", "Together these used 28 vCPU-minutes."]}}